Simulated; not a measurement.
{"formula": "SrGa2O4", "space_group": "Ama2", "property": "Pockels effect", "method": {"name": "r²SCAN perturbation theory for χ⁽²⁾, the Raman tensors, the Born charges and the vibrations at Γ, in a clamped cell at 0 K and at low optical frequency", "program": "The DFT code, with our own scripts for combining those by Veithen, Gonze and Ghosez's formula", "known_error": "In our tests of χ⁽²⁾, from which the electrons' part follows, on 17 crystals with gaps over 1.5 eV in r²SCAN, a main entry was typically 15% from the one measured with infrared light and at worst 3 times it, in NaNO₂, and small entries were far rougher."}, "notes": ["The electrons' response keeps r²SCAN's own gap, which is about 3.4 eV on its k-mesh, though a mesh can miss the band edges. The electrons' part of r doesn't rest on the vibrations, and is given for its own best directions.", "The remaining notes are on the crystal's structure and ground state.", "The gap in r²SCAN is typically 20 to 30% too narrow, by our tests."], "caution": "The crystal's structure or ground state is in some doubt; see the notes after the results.", "structure": {"cell": {"a": 8.59, "b": 8.982, "c": 5.317}, "sites": [["Sr", "4b", 0.25, 0.0053, 0], ["Ga", "8c", 0.0524, 0.1767, 0.4589], ["O", "4a", 0, 0, 0.3057], ["O", "4b", 0.25, 0.2195, 0.343], ["O", "8c", 0.0544, 0.1711, 0.8029]], "relaxed_in": "r²SCAN", "starting_structure": "a calculated one from the Open Quantum Materials Database"}, "values": {"largest_r_pm_per_V": null, "largest_n3r_pm_per_V": null, "largest_n3r_over_the_permittivity_along_the_field_pm_per_V": null, "largest_electrons_part_pm_per_V": 0.57, "refractive_indices_for_light_polarised": {"along a": 1.757, "along b": 1.775, "along c": 1.789}}, "ground_state": {"method": "r²SCAN", "program": "dft", "energy_above_hull_meV_per_atom": 28, "magnetic_order": "none"}, "notes_on_the_results": {"notes": ["No r is given. A vibration at Γ is imaginary, at 49i cm⁻¹, so in r²SCAN the crystal would distort, unless zero-point motion or heat holds it. The ions' response is given only at a minimum. That vibration's kinetic energy is 58% O, 31% Ga and 11% Sr. Moving the atoms along the vibration at 49i cm⁻¹ would lower the space group to Cc.", "The remaining notes are on the crystal's structure and ground state.", "The crystal lies 28 meV per atom above another structure of this formula, one from the Materials Project in space group P2_1/c."]}, "run_times": {"this_property": ["r²SCAN DFPT Raman tensors and χ⁽²⁾ with their ground state (14 atoms, 18 k-points, 75-point k-mesh for the density and further k-points of its own for the field's response): 2.0 min on 16 vCPUs (Intel Xeon).", "r²SCAN DFPT Γ-point phonons, permittivity and Born charges with their ground state (14 atoms, 48 k-points, further k-points of its own for the field's response): 27 s on 16 vCPUs (AMD EPYC).", "Together these used 39 vCPU-minutes."]}}